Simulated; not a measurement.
{"formula": "ZnTiN2", "space_group": "Pna2_1", "property": "band gap under pressure", "method": {"name": "r²SCAN, from cells of slightly less and more volume with the shape and atoms relaxed, at 0 K", "program": "dft", "known_error": "In our tests of r²SCAN on nine mostly stiff crystals without moments, the gap's dE/d ln V was on average 1.0 eV from the measured one and its dE/dP 7 meV per GPa, though a soft crystal's error per GPa can be many times that."}, "notes": ["The remaining notes are on the crystal's structure and ground state.", "The gap in r²SCAN is typically 20 to 30% too narrow, by our tests."], "caution": "Some of these results are doubtful; see the notes after them.", "structure": {"cell": {"a": 5.653, "b": 6.525, "c": 5.189}, "sites": [["Zn", "4a", 0.0867, 0.124, 0], ["Ti", "4a", 0.0835, 0.6258, 0.0008], ["N", "4a", 0.0709, 0.6147, 0.6301], ["N", "4a", 0.0896, 0.1349, 0.6058]], "relaxed_in": "r²SCAN", "starting_structure": "a calculated one from the Materials Project"}, "values": {"gap_slope_with_pressure_meV_per_GPa": 1.4, "gap_slope_with_log_volume_eV": -0.23, "least_direct_gap_slope_with_log_volume_eV": -0.92, "hydrostatic_bulk_modulus_GPa": 170}, "ground_state": {"method": "r²SCAN", "program": "dft", "energy_above_hull_meV_per_atom": 0, "band_gap_eV": 2.69, "magnetic_order": "none"}, "notes_on_the_results": {"notes": ["With 2% less and more volume (steps of 0.02 in ln V), and the shape and atoms relaxed, the pressure changes by +3.55 and −3.26 GPa, which is a bulk modulus of 170 GPa. Each 1% of volume changes a by 0.29%, b by 0.30% and c by 0.40%.", "The r²SCAN gap changes by +4 meV when squeezed and by −5 meV when stretched, so dE/d ln V is −0.23 eV and dE/dP is 1.4 meV per GPa.", "The least direct gap changes by +18 meV when squeezed and by −19 meV when stretched, so its dE/d ln V is −0.92 eV and its dE/dP is 5.4 meV per GPa.", "A slope of under 1 eV in the volume is within the method's error, so even its sign is unsure.", "The remaining notes are on the crystal's structure and ground state.", "Only estimates put some other structures of this formula higher, so one may still be lower. They rest partly on a stored DFT result in the DFT code's r²SCAN, and partly on a structure that a learned potential relaxed, and DFT didn't."]}, "run_times": {"this_property": ["r²SCAN relaxation in a fixed cell, 8 runs (16 atoms, 200 k-points): from 14 s (2 steps) to 28 s (4 steps) on 16 vCPUs (AMD EPYC), summing to 2.7 min.", "r²SCAN single point with band energies, 3 runs (16 atoms, 48 k-points, bands at 46 k-points): 21 to 30 s each on 4 vCPUs (AMD EPYC), summing to 74 s.", "Together these used 48 vCPU-minutes."]}}